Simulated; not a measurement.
{"formula": "Ta3Nb4Zn", "space_group": "P4/mmm", "property": "relaxed structure and formation energy", "method": {"name": "r²SCAN", "program": "dft", "known_error": "On alloys and other crystals with few anions or none in our tests, it missed measured formation enthalpies by 0.05 eV per atom and volumes by 1.5% on average. Its competing phases and elements may have used any of our builds. Put on one zero, their energies agreed within 0.13 meV per atom in nine of ten, but about one magnetic run in fifty ended in another state."}, "notes": ["A learned potential took the relaxation's first steps, and DFT finished it. No distortion of lower symmetry was looked for, except any that an order of spins or orbitals brings, so the crystal may be unstable against one.", "The values with spin–orbit coupling rest on a further run, with no atom moved. All the others leave it out.", "The hull is built from a list of measured and predicted phases of these elements, in the same method. Most of those were relaxed by a learned potential and then loosely by DFT, which in a few left the potential's cell as it was.", "In our tests the cohesive energies of 22 transition metals missed by 0.4 eV per atom on average, and a compound carries its elements' errors in proportion.", "The states at the Fermi level are averaged over about 0.1 eV.", "A label such as Ta1 counts that element's sites, in the structure's order.", "The formation energy is relative to bcc Ta, bcc Nb and hcp Zn.", "Our list of phases has no other structure of this formula, so none was compared."], "structure": {"cell": {"a": 3.336, "c": 12.57}, "sites": [["Ta", "1a", 0, 0, 0], ["Ta", "2g", 0, 0, 0.2586], ["Nb", "2h", 0.5, 0.5, 0.1309], ["Nb", "2h", 0.5, 0.5, 0.3861], ["Zn", "1b", 0, 0, 0.5]], "relaxed_in": "r²SCAN", "before_relaxation": {"source": "a calculated one from the Alexandria database", "space_group": "P4/mmm", "cell": {"a": 3.351, "c": 12.671}, "sites": [["Ta", "1a", 0, 0, 0], ["Ta", "2g", 0, 0, 0.2584], ["Nb", "2h", 0.5, 0.5, 0.1302], ["Nb", "2h", 0.5, 0.5, 0.3849], ["Zn", "1b", 0, 0, 0.5]]}}, "values": {"formation_energy_eV_per_atom": -0.016, "energy_above_hull_meV_per_atom": 36, "cohesive_energy_eV_per_atom": 6.4, "band_gap_eV": 0.0, "states_at_fermi_level_per_eV_per_atom": 1.14, "unenhanced_sommerfeld_coefficient_mJ_per_K2_per_mol_of_atoms": 2.68, "density_g_per_cm3": 11.63, "volume_Å3_per_atom": 17.49, "magnetic_order": "none", "formation_energy_with_spin_orbit_eV_per_atom": -0.016, "band_gap_with_spin_orbit_eV": 0.0, "states_at_fermi_level_with_spin_orbit_per_eV_per_atom": 1.14, "dimensions_of_bonding": 3, "is_polar": false, "nearest_neighbours_Å": {"Nb–Zn": 2.76, "Ta–Nb": 2.85}, "neighbours": {"Ta1": "8 Nb at 2.88 Å and 6 Ta (2 at 3.25 and 4 at 3.34 Å)", "Ta2": "8 Nb at 2.85 Å, 1 Zn at 3.03 Å and 5 Ta (1 at 3.25 and 4 at 3.34 Å)", "Nb1": "8 Ta (4 at 2.85 and 4 at 2.88 Å) and 6 Nb (1 at 3.21, 1 at 3.29 and 4 at 3.34 Å)", "Nb2": "4 Zn at 2.76 Å, 4 Ta at 2.85 Å and 6 Nb (1 at 2.86, 1 at 3.21 and 4 at 3.34 Å)", "Zn": "8 Nb at 2.76 Å and 2 Ta at 3.03 Å"}, "shortest_distances_of_other_pairs_Å": {"Zn–Zn": 3.34}, "lowest_mixture_of_other_formulas": [{"formula": "Ta2Nb3", "space_group": "C2/m", "share_of_atoms": 0.655, "formation_energy_eV_per_atom": -0.005, "structure_is_by_analogy": true}, {"formula": "Nb6Zn7", "space_group": "R-3m", "share_of_atoms": 0.232, "formation_energy_eV_per_atom": -0.204, "structure_is_from": "the Materials Project"}, {"formula": "Ta", "space_group": "P-42_1m", "share_of_atoms": 0.113, "formation_energy_eV_per_atom": -0.01, "lies_below_the_elements_reference": true, "structure_is_from": "the Materials Project"}], "energy_above_that_mixture_meV_per_atom": 36}, "notes_on_the_results": {"notes": ["No lower state came from starting with parallel or opposed spins."]}, "run_times": {"relaxation_and_ground_state": ["The learned potential PET-MAD, first guess at the structure, which DFT may not use (8 atoms): 12 s on 4 vCPUs (Intel Xeon).", "r²SCAN single point, 18 runs: from 10 s (8 atoms, 256 k-points, light settings) to 30 s (16 atoms, 128 k-points, spin-polarised, light settings) on 4 vCPUs (AMD EPYC), summing to 5.3 min.", "r²SCAN single point (16 atoms, 128 k-points, spin-polarised, light settings): 14 s on 16 vCPUs (AMD EPYC).", "r²SCAN relaxation (8 atoms, 256 k-points, 6 steps): 16 s on 4 vCPUs (AMD EPYC).", "r²SCAN relaxation (8 atoms, 676 k-points, 4 steps): 14 s on 16 vCPUs (AMD EPYC).", "r²SCAN single point with band energies (8 atoms, 324 k-points, bands at 169 k-points): 16 s on 4 vCPUs (AMD EPYC).", "r²SCAN single point with density of states (8 atoms, 144 k-points, 1,152-point k-mesh for the density of states): 21 s on 4 vCPUs (AMD EPYC).", "r²SCAN+SOC single point with density of states (8 atoms, 144 k-points, 1,152-point k-mesh for the density of states): 18 s on 16 vCPUs (AMD EPYC).", "Together these used 38 vCPU-minutes."]}}